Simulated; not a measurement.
{"formula": "K2PuBr2Cl4", "space_group": "C2/m", "property": "refractive index and optical absorption", "method": {"name": "r²SCAN+rVV10 by independent particles, moved to HSE06's gap, without excitons, local fields, phonons or spin–orbit coupling", "program": "dft", "known_error": "We have no test on magnets, and in our tests on 54 other crystals with direct gaps over 1.2 eV, it missed the refractive index measured below the gap by 3% on average."}, "notes": ["Spin–orbit coupling, which is left out, splits a partly filled f shell, and may change the gap and this spectrum markedly.", "The onsets share the error of HSE06's gap. We have no test on such magnets, and in our tests on four magnetic dioxides of actinides HSE06 missed the measured gap by 0.3 eV on average.", "The remaining notes are on the crystal's structure and ground state.", "A partly filled 5f shell has several states in r²SCAN, and a calculation can end in one that is up to 0.1 eV per atom above the lowest, with another gap and another ranking of the magnetic orders.", "r²SCAN puts the filled 5f levels of plutonium too high and the empty ones too low, so the real gap may be much wider than r²SCAN's, as it was by 1.5 to 2 eV in our tests of three dioxides.", "r²SCAN+rVV10 can choose the wrong magnetic order, or give one to a crystal that really has none."], "caution": "Some of these results are doubtful; see the notes after them.", "structure": {"cell": {"a": 13.176, "b": 7.104, "c": 7.408, "beta": 126.77}, "sites": [["K", "4i", 0.2366, 0, 0.7691], ["Pu", "2a", 0, 0, 0], ["Br", "4i", 0.2559, 0, 0.3452], ["Cl", "8j", 0.0474, 0.2494, 0.8039]], "relaxed_in": "r²SCAN+rVV10", "starting_structure": "a calculated one, made by putting other elements into a structure from the Materials Project or the Crystallography Open Database and relaxing it with the learned potential PET-OMat"}, "values": {"refractive_index_at_long_wavelengths": 1.78, "electronic_permittivity": 3.15, "refractive_index_at_589_nm": 1.83, "refractive_index_at_589_nm_by_polarisation": {"along b": 1.79, "at 16° from c": 1.81, "at 21° from a": 1.9}, "birefringence_at_long_wavelengths": 0.08, "birefringence_at_589_nm": 0.109, "abbe_number": null, "onset_of_direct_absorption_at_1_per_μm_eV": 2.62, "onset_above_band_gap_eV": 0.04, "onset_of_direct_absorption_at_10_per_μm_eV": 3.79, "direct_absorption_at_589_nm_per_μm": 0, "efficiency_of_an_ideal_solar_cell_0.5_μm_thick_by_direct_absorption_percent": 7.5}, "ground_state": {"method": "r²SCAN+rVV10", "program": "dft", "energy_above_hull_meV_per_atom": 9, "magnetic_order": "ferromagnetic", "kind_of_order_is_decided_in_this_method": false}, "notes_on_the_results": {"notes": ["Every transition is moved up by 1.46 eV, which makes the least direct gap 2.61 eV, as in HSE06. The band gap in HSE06 is 2.58 eV, and without phonons nothing is absorbed between the two.", "The transition across r²SCAN+rVV10's least direct gap, at Γ, is forbidden or nearly so: its Kane energy 2|p|²/m is under 0.01 eV. No transition at that point up to 3.0 eV higher has a mean Kane energy of 1 eV.", "Some polarisation reaches 1 per μm at 2.61 eV, and at 2.99 eV all of them do, a spread of 0.38 eV. The first polarisation lies along a and the last nearly perpendicular to the ab plane, 82° apart. In between, the strongest absorption falls back to 0.12 per μm, at 2.84 eV.", "Up to 10 eV, the mean ε₂, smoothed by 0.1 eV, has peaks of 0.96 at 3.8 eV, 1.2 at 4.9 eV, 1.5 at 5.6 eV and 2.5 at 6.8 eV.", "The mean index rises by 0.0731 from 656 to 486 nm, for an Abbe number of 11.4, which doesn't count, since the crystal absorbs at or near those wavelengths.", "Sunlight (AM1.5G) offers 5.3 mA/cm² above the band gap of 2.58 eV, of which a film 500 nm thick on a mirror, with no reflection at its front, absorbs 3.6. With only the radiative loss of a perfect absorber with that gap, a film's efficiency would be 7.5%. That is as uncertain as the absorption near the edge.", "The shift exceeds the gap that it corrects, so the strength of the absorption near the edge is uncertain. Where that absorption is strong, the index is uncertain too, even at long wavelengths. In a magnet one shift for all transitions is crude, and those within an ion's own shell, which colour many such crystals, are missing. With Pu, spin–orbit coupling could lower the edge by anything from almost nothing to about 1.2 eV, and no value from this spectrum is corrected for that. If p, d or f levels of Pu form a band edge, spin–orbit coupling mixes them, which can brighten a weak or forbidden transition, though not one that parity forbids, and can shrink the spread between polarisations. r²SCAN+rVV10 misplaces the f levels of Pu, so the transitions from or to them are unreliable.", "The remaining notes are on the crystal's structure and ground state.", "The ground state's moments on plutonium are the spins alone, without the orbital moments that spin–orbit coupling brings. The real moments on plutonium, and their order, may be quite different, or they may vanish.", "The magnetic order is undecided, since the lowest states are too close to rank with confidence. The spins lie 7.1 Å or more apart and hardly couple, so they would be paramagnetic at all but the lowest temperatures."]}, "run_times": {"this_property": ["HSE06 single point with band energies, 2 runs (9 atoms, 3×3×3 k-mesh, bands at 6 k-points, spin-polarised): 3.1 to 4.2 min each on 16 vCPUs (AMD EPYC).", "PBEsol+U single point, 2 runs (9 atoms, 2×2×2 k-mesh, spin-polarised): 13 to 14 s each on 4 vCPUs (Intel Xeon).", "PBEsol+U search for the lowest filling of the orbitals (9 atoms, 2×2×2 k-mesh, spin-polarised, light settings): 1.7 min on 4 vCPUs (Intel Xeon).", "r²SCAN+rVV10 single point with independent-particle optics, 2 runs (9 atoms, 144 k-points, spin-polarised): 52 s (1 k-point for the optics, 27 empty bands) and 2.4 min (61 empty bands, k·p interpolation between the k-points) on 16 vCPUs (AMD EPYC).", "Together these used 3.0 vCPU-hours."]}}